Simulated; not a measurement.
{"formula": "NaUBr5", "space_group": "C2/c", "property": "effective masses", "method": {"name": "r²SCAN+U without spin–orbit coupling or phonons, as the bare bands' conductivity masses, averaged over each edge's carriers at 300 K", "program": "The DFT code and BoltzTraP2 26.3.1"}, "notes": ["A carrier's mass is the harmonic mean over directions.", "The distance to the next band is the least at one k-point, among the states within 0.1 eV of the edge.", "The moments are held in their order, which a real crystal may have lost at 300 K. Another order, even of nearly the same energy, can halve or double a heavy mass.", "Values are capped at 50 mₑ. A heavier mass is only rough, and the interpolation's noise can make it far too light.", "These masses can depend strongly on the U, and with the same U two codes differed by a quarter in one of our tests. Real carriers in such a crystal may hop as small polarons, which are left out.", "In reality an actinide's 5f bands are much changed by spin–orbit coupling and by correlation, which are left out, so the figures for any edge that is made of them are only a rough guide.", "Coordinates of k are in the reciprocal axes of the conventional cell.", "The remaining notes are on the crystal's structure and ground state.", "The ground state's moments on uranium are the spins alone, without the orbital moments that spin–orbit coupling brings. The real moments on uranium, and their order, may be quite different, or they may vanish.", "In our tests on UO₂, CeO₂ and CeF₃, the gap in r²SCAN+U was about 1 to 3 eV too narrow (against the measured gaps in Chen and Kaltsoyannis, J. Phys. Chem. C 126, 11426, 2022; Lukens et al., Chemical Science, 2023; and Itoh et al., Journal of Luminescence, 2009).", "With spin–orbit coupling a gap in r²SCAN+U is usually too narrow, so it needn't be nearer the real one than the gap without.", "r²SCAN+U can choose the wrong magnetic order, or give one to a crystal that really has none."], "caution": "Some of these results are doubtful; see the notes after them.", "structure": {"cell": {"a": 10.697, "b": 9.488, "c": 11.151, "beta": 115.07}, "sites": [["Na", "4e", 0, 0.0889, 0.25], ["U", "4c", 0.25, 0.25, 0], ["Br", "4e", 0, 0.7522, 0.25], ["Br", "8f", 0.0953, 0.3207, 0.133], ["Br", "8f", 0.2008, -0.0311, 0.0205]], "relaxed_in": "r²SCAN+U (U = 1 eV on uranium)", "starting_structure": "a calculated one from the Alexandria database"}, "values": {"electron_mass_mₑ": "over 50", "electron_masses_by_direction_mₑ": {"along b": 35, "along a": "over 50", "normal to the ab plane": "over 50"}, "electron_density_of_states_mass_mₑ": 15, "effective_density_of_conduction_states_at_300_K_per_cm3": 1.4e+21, "conduction_bottom_at": "zone-boundary point k = (0.5, 0.5, 0)", "distance_to_the_next_conduction_band_of_its_spin_eV": 0.24, "hole_mass_mₑ": "over 50", "hole_masses_by_direction_mₑ": {"at 11° from the normal to the bc plane": 41, "along b": "over 50", "at 11° from c": "over 50"}, "hole_density_of_states_mass_mₑ": 16, "effective_density_of_valence_states_at_300_K_per_cm3": 1.6e+21, "valence_top_at": "zone-boundary point k = (0.5, 0.5, 0)", "distance_to_the_next_valence_band_of_its_spin_eV": 0.02}, "ground_state": {"method": "r²SCAN+U", "program": "dft", "energy_above_hull_meV_per_atom": 47, "magnetic_order": "antiferromagnetic", "kind_of_order_is_decided_in_this_method": false}, "notes_on_the_results": {"notes": ["The conduction band comes within 0.02 eV of its bottom at the zone-boundary point k = (0.5, 0.5, 0) too.", "Electrons, whose edge lies at the zone-boundary point k = (0.5, 0.5, 0): 34.9 mₑ along b, 73 along a and 1000 normal to the ab plane, with a harmonic mean of 69. Their band comes within 0.02 eV of that edge at the zone-boundary point k = (0.5, 0.5, 0), where the gap counts as direct. Their density-of-states mass, with all bands and valleys, is 14.9 mₑ. At the edge's own wavevector, the next band of its spin lies 0.30 eV higher. Among the states within 0.1 eV of the edge, that vertical distance falls to about 0.24 eV.", "Holes, whose edge lies at the zone-boundary point k = (0.5, 0.5, 0): 40.9 mₑ at 11° from the normal to the bc plane, 53 along b and 120 at 11° from c, with a harmonic mean of 58. Their density-of-states mass, with all bands and valleys, is 16.2 mₑ. At the edge's own wavevector, the next band of its spin lies 0.10 eV lower. Among the states within 0.1 eV of the edge, that vertical distance falls to about 0.02 eV.", "The gap of these bands, 1.89 eV, is well under HSE06's, 3.20, so their edges may be other states than the real ones, or have other shapes.", "The remaining notes are on the crystal's structure and ground state.", "The crystal's relaxation moved far from the starting structure.", "Started from a learned potential's guess instead, DFT relaxes the crystal into another form, with space group C2/c and 39.20 Å³ per atom, which is 5 meV per atom lower, and which the energy above the hull doesn't count."], "on_the_method": {"known_error": "We have no test on magnets or on bands as narrow as its electrons' and holes', whose masses depend strongly on the functional and the U, and whose real carriers often hop as small polarons."}}, "run_times": {"this_property": ["r²SCAN+U single point with band energies, 5 runs (14 atoms, 96 k-points, spin-polarised): from 2.0 min (bands at 28 k-points) to 5.3 min (bands at 320 k-points) on 16 vCPUs (Intel Xeon), summing to 16 min.", "BoltzTraP2, band interpolation and Boltzmann transport (14 atoms, 10 bands, 62 irreducible k-points): 4 s on 4 vCPUs (Intel Xeon).", "Together these used 4.2 vCPU-hours."]}}